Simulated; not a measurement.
{"formula": "Pd2ZrAl", "space_group": "Fm-3m", "property": "relaxed structure and ground state", "method": {"name": "PBE", "program": "VASP 6.6.1", "in_general": "The crystal is relaxed with density functional theory in VASP, a plane-wave PAW code, using PBE, a GGA functional, with spin. DFT starts from a learned potential's guess (PET-MAD or PET-OMat) where that lies near the starting structure, and from the starting structure too where the guess goes far. A few collinear magnetic orders are tried wherever a moment survives, and the relaxation keeps the starting symmetry unless such an order lowers it. All this is at 0 K, for perfectly ordered crystals, without zero-point energy, spin–orbit coupling, a Hubbard U or long-range dispersion forces. VASP gives the energies, forces and stresses, and our own optimiser moves the atoms and the cell, with the stress corrected for the finite cutoff."}, "values": {"volume_Å3_per_atom": 16.86, "density_g_per_cm3": 8.15, "formation_energy_eV_per_atom": -0.808, "band_gap_eV": 0.0, "magnetic_order": "none"}, "structure": {"cell": {"a": 6.461}, "sites": [["Pd", "8c", 0.25, 0.25, 0.25], ["Zr", "4a", 0, 0, 0], ["Al", "4b", 0.5, 0.5, 0.5]], "relaxed_in": "PBE", "starting_structure": "a calculated one from the Materials Project", "before_relaxation": {"space_group": "Fm-3m", "cell": {"a": 6.425}, "sites": [["Pd", "8c", 0.25, 0.25, 0.25], ["Zr", "4a", 0, 0, 0], ["Al", "4b", 0.5, 0.5, 0.5]]}}, "notes_on_the_results": {"notes": ["Relaxed Pd₂ZrAl: space group Fm-3m, 4 atoms in the primitive cell, 16.86 Å³ per atom, 8.15 g/cm³", "Neighbours: Pd has 4 Al at 2.80 Å, 4 Zr at 2.80 Å and 6 Pd at 3.23 Å. Zr has 8 Pd at 2.80 Å and 6 Al at 3.23 Å. Al has 8 Pd at 2.80 Å and 6 Zr at 3.23 Å.", "Formation energy: −0.808 eV per atom, from fcc Pd (space group Fm-3m, ferromagnetic in PBE, unlike the real metal), hcp Zr (space group P6_3/mmc) and fcc Al (space group Fm-3m).", "Magnetism: no moments. No lower state came from starting with parallel spins.", "Band gap (PBE): none, so it is a metal. The density of states at the Fermi level, averaged over about 0.1 eV, is 0.71 per eV per atom."]}, "run_times": {"this_calculation": ["VASP, PBE single point, 3 runs (4 atoms, light settings): from 12 s (7×7×7 k-mesh) to 17 s (7×7×7 k-mesh, spin-polarised) on 16 vCPUs (Intel Xeon), summing to 45 s.", "The learned potential PET-OMat, finite-difference Hessian to precondition DFT's relaxation, 2 runs (4 atoms): 9 s each on 4 vCPUs (Intel Xeon).", "VASP, PBE relaxation, 2 runs (4 atoms): 20 s (12×12×12 k-mesh, 1 step) and 23 s (7×7×7 k-mesh, 2 steps) on 16 vCPUs (Intel Xeon).", "VASP, PBE single point with band energies (4 atoms, 9×9×9 k-mesh, bands at 72 k-points): 29 s on 16 vCPUs (AMD EPYC).", "Together these used 32 vCPU-minutes."]}}